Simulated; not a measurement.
{"material": "amorphous Al₀.₈Si₀.₂O₁.₆ on GaN", "family": "amorphous insulators on GaN and silicon carbide", "design": {"channel": "GaN", "host": "Al", "guest": "Si", "share": 0.2, "nitrogen": 0}, "what": "one periodic stack of amorphous Al₀.₈Si₀.₂O₁.₆ and GaN(0001), with two interfaces", "formula": "Al40Ga120H18N120O89Si10", "method": "Quenched from the melt with the learned potential PET-MAD, and partly relaxed in r²SCAN with the channel's inner planes held. The barriers use this stack's line-up, HSE06 edges for the channel, and dielectric-dependent PBE0 edges for the vibrating glass. The channel is two mirrored halves, whose backs are capped with hydrogen and face each other across a gap.", "check_against_measurements": {"summary": "Barriers for holes were compared with 18 photoemission values from three groups, mostly of simple oxides on GaN. A change of insulator within one group's values was 0.63 eV off, against 1.03 eV for predicting no change, but among the metal oxides alone it was hardly better than predicting no change. Barriers for electrons failed the same check (1.6 eV off, no better than no change), and oxynitrides, the interface's own dipole and the other properties are unchecked.", "properties": {"barrier for holes": {"bar": "missed, with an error in a change of 0.63 eV, where 0.5 was allowed and predicting no change gives 1.03", "least_change_taken_as_resolved": "0.65 eV"}}, "failed": {"barrier for electrons": "an error in a change of 1.63 eV, against a bar of 0.50 and 1.60 for predicting no change"}}, "caveats": ["The hybrid's gaps of these glasses can miss those of real films by about 2 eV either way. Silica's is 9.9 eV against a measured 8.9 (Afanas'ev and Stesmans, 2000), and MgO's barriers on GaN are 2.3 eV for holes and 0.1 for electrons, against a measured 1.2 and 2.8 (Supardan and colleagues, 2019)."], "caution": "Some of these results are doubtful; see the notes after them.", "against_photoemission": "This very pair wasn't compared. In the check's Al₂O₃ on GaN, the insulator's conduction edge over the channel's valence edge is 0.13 eV above the median of 3 series of measurements (whose values span 0.8 eV), and the barrier for holes is within 0.1 eV of the median of 2 series of measurements (whose values span 0.8 eV). This design may miss by another amount.", "quench_ps": 13.8, "barriers_ev": {"electrons": 3.793, "holes": 0.587}, "r2scan_gap_at_one_k_point_ev": 0.84, "largest_force_left_ev_angstrom": 0.045, "structure_from_learned_potential": {"lattice_angstrom": [[9.567, 5.524, 0.0], [-9.567, 5.524, 0.0], [0.0, 0.0, 47.084]], "sites_fractional": [["Ga", 0.9994, 0.5028, 0.5948], ["Ga", 0.1756, 0.8382, 0.5963], ["Ga", 0.0043, 0.0062, 0.5953], ["Ga", 0.1752, 0.3358, 0.5962], ["Ga", 0.3311, 0.6655, 0.5949], ["Ga", 0.3361, 0.162, 0.5958], ["Ga", 0.5042, 0.5061, 0.5943], ["Ga", 0.6729, 0.838, 0.5929], ["Ga", 0.5039, 0.0031, 0.594], ["Ga", 0.6716, 0.3356, 0.5946], ["Ga", 0.8347, 0.6659, 0.5927], ["Ga", 0.8294, 0.165, 0.5945], ["N", 0.1672, 0.6682, 0.5817], ["N", 0.3363, 0.0003, 0.5807], ["N", 0.1721, 0.1692, 0.5822], ["N", 0.3364, 0.5023, 0.5817], ["N", 0.5012, 0.832, 0.5831], ["N", 0.5014, 0.3355, 0.5841], ["N", 0.6682, 0.6696, 0.5802], ["N", 0.8385, 0.0031, 0.5809], ["N", 0.6684, 0.1693, 0.5802], ["N", 0.8353, 0.5006, 0.5804], ["N", 0.0054, 0.8374, 0.584], ["N", 0.0038, 0.334, 0.5846], ["Ga", 0.1666, 0.6672, 0.5404], ["Ga", 0.3333, 0.9999, 0.54], ["Ga", 0.1676, 0.1671, 0.5407], ["Ga", 0.3335, 0.5001, 0.5402], ["Ga", 0.4998, 0.8331, 0.5405], ["Ga", 0.5, 0.3332, 0.541], ["Ga", 0.6665, 0.6668, 0.5394], ["Ga", 0.8344, 0.0007, 0.5398], ["Ga", 0.6669, 0.167, 0.5397], ["Ga", 0.8335, 0.4996, 0.5396], ["Ga", 0.0016, 0.8345, 0.541], ["Ga", 0.0007, 0.3334, 0.5413], ["N", 0.0, 0.5, 0.5272], ["N", 0.1667, 0.8333, 0.5272], ["N", 0.0, 0.0, 0.5272], ["N", 0.1667, 0.3333, 0.5272], ["N", 0.3333, 0.6667, 0.5272], ["N", 0.3333, 0.1667, 0.5272], ["N", 0.5, 0.5, 0.5272], ["N", 0.6667, 0.8333, 0.5272], ["N", 0.5, 0.0, 0.5272], ["N", 0.6667, 0.3333, 0.5272], ["N", 0.8333, 0.6667, 0.5272], ["N", 0.8333, 0.1667, 0.5272], ["Ga", 0.0, 0.5, 0.4856], ["Ga", 0.1667, 0.8333, 0.4856], ["Ga", 0.0, 0.0, 0.4856], ["Ga", 0.1667, 0.3333, 0.4856], ["Ga", 0.3333, 0.6667, 0.4856], ["Ga", 0.3333, 0.1667, 0.4856], ["Ga", 0.5, 0.5, 0.4856], ["Ga", 0.6667, 0.8333, 0.4856], ["Ga", 0.5, 0.0, 0.4856], ["Ga", 0.6667, 0.3333, 0.4856], ["Ga", 0.8333, 0.6667, 0.4856], ["Ga", 0.8333, 0.1667, 0.4856], ["N", 0.1667, 0.6667, 0.472], ["N", 0.3333, 1.0, 0.472], ["N", 0.1667, 0.1667, 0.472], ["N", 0.3333, 0.5, 0.472], ["N", 0.5, 0.8333, 0.472], ["N", 0.5, 0.3333, 0.472], ["N", 0.6667, 0.6667, 0.472], ["N", 0.8333, 1.0, 0.472], ["N", 0.6667, 0.1667, 0.472], ["N", 0.8333, 0.5, 0.472], ["N", 0.0, 0.8333, 0.472], ["N", 1.0, 0.3333, 0.472], ["Ga", 0.1667, 0.6667, 0.4304], ["Ga", 0.3333, 1.0, 0.4304], ["Ga", 0.1667, 0.1667, 0.4304], ["Ga", 0.3333, 0.5, 0.4304], ["Ga", 0.5, 0.8333, 0.4304], ["Ga", 0.5, 0.3333, 0.4304], ["Ga", 0.6667, 0.6667, 0.4304], ["Ga", 0.8333, 1.0, 0.4304], ["Ga", 0.6667, 0.1667, 0.4304], ["Ga", 0.8333, 0.5, 0.4304], ["Ga", 0.0, 0.8333, 0.4304], ["Ga", 1.0, 0.3333, 0.4304], ["N", 0.0, 0.5, 0.4168], ["N", 0.1667, 0.8333, 0.4168], ["N", 0.0, 0.0, 0.4168], ["N", 0.1667, 0.3333, 0.4168], ["N", 0.3333, 0.6667, 0.4168], ["N", 0.3333, 0.1667, 0.4168], ["N", 0.5, 0.5, 0.4168], ["N", 0.6667, 0.8333, 0.4168], ["N", 0.5, 0.0, 0.4168], ["N", 0.6667, 0.3333, 0.4168], ["N", 0.8333, 0.6667, 0.4168], ["N", 0.8333, 0.1667, 0.4168], ["Ga", 0.0, 0.5, 0.3753], ["Ga", 0.1667, 0.8333, 0.3753], ["Ga", 0.0, 0.0, 0.3753], ["Ga", 0.1667, 0.3333, 0.3753], ["Ga", 0.3333, 0.6667, 0.3753], ["Ga", 0.3333, 0.1667, 0.3753], ["Ga", 0.5, 0.5, 0.3753], ["Ga", 0.6667, 0.8333, 0.3753], ["Ga", 0.5, 0.0, 0.3753], ["Ga", 0.6667, 0.3333, 0.3753], ["Ga", 0.8333, 0.6667, 0.3753], ["Ga", 0.8333, 0.1667, 0.3753], ["N", 0.1667, 0.6667, 0.3617], ["N", 0.3333, 1.0, 0.3617], ["N", 0.1667, 0.1667, 0.3617], ["N", 0.3333, 0.5, 0.3617], ["N", 0.5, 0.8333, 0.3617], ["N", 0.5, 0.3333, 0.3617], ["N", 0.6667, 0.6667, 0.3617], ["N", 0.8333, 1.0, 0.3617], ["N", 0.6667, 0.1667, 0.3617], ["N", 0.8333, 0.5, 0.3617], ["N", 0.0, 0.8333, 0.3617], ["N", 1.0, 0.3333, 0.3617], ["H", 0.3333, 1.0, 0.34], ["H", 0.1667, 0.1667, 0.34], ["H", 0.3333, 0.5, 0.34], ["H", 0.5, 0.8333, 0.34], ["H", 0.6667, 0.6667, 0.34], ["H", 0.6667, 0.1667, 0.34], ["H", 0.8333, 0.5, 0.34], ["H", 0.0, 0.8333, 0.34], ["H", 1.0, 0.3333, 0.34], ["Ga", 0.0029, 0.5003, 0.9991], ["Ga", 0.1728, 0.8351, 0.9996], ["Ga", 0.0051, 0.9951, 0.9966], ["Ga", 0.1665, 0.3314, 0.0009], ["Ga", 0.338, 0.6634, 0.0011], ["Ga", 0.3459, 0.1675, 0.9981], ["Ga", 0.5039, 0.5006, 0.0031], ["Ga", 0.673, 0.8318, 0.9996], ["Ga", 0.5034, 0.9969, 0.0013], ["Ga", 0.6747, 0.3301, 0.0007], ["Ga", 0.8309, 0.6596, 0.0004], ["Ga", 0.8393, 0.1666, 0.9998], ["N", 0.172, 0.6675, 0.0122], ["N", 0.336, 0.9993, 0.0139], ["N", 0.173, 0.1649, 0.0108], ["N", 0.3341, 0.4968, 0.0146], ["N", 0.5048, 0.8288, 0.0138], ["N", 0.5065, 0.3338, 0.0136], ["N", 0.6685, 0.6674, 0.0149], ["N", 0.8404, 0.9967, 0.0124], ["N", 0.6703, 0.1605, 0.0144], ["N", 0.8389, 0.4973, 0.0142], ["N", 0.0021, 0.8283, 0.0126], ["N", 0.0055, 0.3377, 0.0145], ["Ga", 0.1668, 0.6667, 0.0547], ["Ga", 0.3334, 1.0, 0.0552], ["Ga", 0.1674, 0.1657, 0.054], ["Ga", 0.333, 0.4996, 0.0558], ["Ga", 0.5012, 0.8328, 0.0552], ["Ga", 0.5007, 0.3326, 0.0552], ["Ga", 0.6674, 0.6676, 0.0557], ["Ga", 0.8347, 0.9995, 0.0543], ["Ga", 0.6675, 0.1658, 0.0553], ["Ga", 0.8343, 0.4997, 0.0553], ["Ga", 0.0001, 0.8329, 0.0544], ["Ga", 0.0005, 0.3343, 0.0553], ["N", 0.0, 0.5, 0.0688], ["N", 0.1667, 0.8333, 0.0688], ["N", 0.0, 0.0, 0.0688], ["N", 0.1667, 0.3333, 0.0688], ["N", 0.3333, 0.6667, 0.0688], ["N", 0.3333, 0.1667, 0.0688], ["N", 0.5, 0.5, 0.0688], ["N", 0.6667, 0.8333, 0.0688], ["N", 0.5, 0.0, 0.0688], ["N", 0.6667, 0.3333, 0.0688], ["N", 0.8333, 0.6667, 0.0688], ["N", 0.8333, 0.1667, 0.0688], ["Ga", 0.0, 0.5, 0.1103], ["Ga", 0.1667, 0.8333, 0.1103], ["Ga", 0.0, 0.0, 0.1103], ["Ga", 0.1667, 0.3333, 0.1103], ["Ga", 0.3333, 0.6667, 0.1103], ["Ga", 0.3333, 0.1667, 0.1103], ["Ga", 0.5, 0.5, 0.1103], ["Ga", 0.6667, 0.8333, 0.1103], ["Ga", 0.5, 0.0, 0.1103], ["Ga", 0.6667, 0.3333, 0.1103], ["Ga", 0.8333, 0.6667, 0.1103], ["Ga", 0.8333, 0.1667, 0.1103], ["N", 0.1667, 0.6667, 0.1239], ["N", 0.3333, 1.0, 0.1239], ["N", 0.1667, 0.1667, 0.1239], ["N", 0.3333, 0.5, 0.1239], ["N", 0.5, 0.8333, 0.1239], ["N", 0.5, 0.3333, 0.1239], ["N", 0.6667, 0.6667, 0.1239], ["N", 0.8333, 1.0, 0.1239], ["N", 0.6667, 0.1667, 0.1239], ["N", 0.8333, 0.5, 0.1239], ["N", 0.0, 0.8333, 0.1239], ["N", 1.0, 0.3333, 0.1239], ["Ga", 0.1667, 0.6667, 0.1655], ["Ga", 0.3333, 1.0, 0.1655], ["Ga", 0.1667, 0.1667, 0.1655], ["Ga", 0.3333, 0.5, 0.1655], ["Ga", 0.5, 0.8333, 0.1655], ["Ga", 0.5, 0.3333, 0.1655], ["Ga", 0.6667, 0.6667, 0.1655], ["Ga", 0.8333, 1.0, 0.1655], ["Ga", 0.6667, 0.1667, 0.1655], ["Ga", 0.8333, 0.5, 0.1655], ["Ga", 0.0, 0.8333, 0.1655], ["Ga", 1.0, 0.3333, 0.1655], ["N", 0.0, 0.5, 0.1791], ["N", 0.1667, 0.8333, 0.1791], ["N", 0.0, 0.0, 0.1791], ["N", 0.1667, 0.3333, 0.1791], ["N", 0.3333, 0.6667, 0.1791], ["N", 0.3333, 0.1667, 0.1791], ["N", 0.5, 0.5, 0.1791], ["N", 0.6667, 0.8333, 0.1791], ["N", 0.5, 0.0, 0.1791], ["N", 0.6667, 0.3333, 0.1791], ["N", 0.8333, 0.6667, 0.1791], ["N", 0.8333, 0.1667, 0.1791], ["Ga", 0.0, 0.5, 0.2206], ["Ga", 0.1667, 0.8333, 0.2206], ["Ga", 0.0, 0.0, 0.2206], ["Ga", 0.1667, 0.3333, 0.2206], ["Ga", 0.3333, 0.6667, 0.2206], ["Ga", 0.3333, 0.1667, 0.2206], ["Ga", 0.5, 0.5, 0.2206], ["Ga", 0.6667, 0.8333, 0.2206], ["Ga", 0.5, 0.0, 0.2206], ["Ga", 0.6667, 0.3333, 0.2206], ["Ga", 0.8333, 0.6667, 0.2206], ["Ga", 0.8333, 0.1667, 0.2206], ["N", 0.1667, 0.6667, 0.2342], ["N", 0.3333, 1.0, 0.2342], ["N", 0.1667, 0.1667, 0.2342], ["N", 0.3333, 0.5, 0.2342], ["N", 0.5, 0.8333, 0.2342], ["N", 0.5, 0.3333, 0.2342], ["N", 0.6667, 0.6667, 0.2342], ["N", 0.8333, 1.0, 0.2342], ["N", 0.6667, 0.1667, 0.2342], ["N", 0.8333, 0.5, 0.2342], ["N", 0.0, 0.8333, 0.2342], ["N", 1.0, 0.3333, 0.2342], ["H", 0.3333, 1.0, 0.2559], ["H", 0.1667, 0.1667, 0.2559], ["H", 0.3333, 0.5, 0.2559], ["H", 0.5, 0.8333, 0.2559], ["H", 0.6667, 0.6667, 0.2559], ["H", 0.6667, 0.1667, 0.2559], ["H", 0.8333, 0.5, 0.2559], ["H", 0.0, 0.8333, 0.2559], ["H", 1.0, 0.3333, 0.2559], ["Si", 0.5531, 0.2527, 0.9413], ["Al", 0.1849, 0.1678, 0.6497], ["O", 0.9865, 0.3115, 0.9107], ["Si", 0.6833, 0.679, 0.6445], ["O", 0.3661, 0.3887, 0.7229], ["O", 0.5055, 0.0274, 0.6319], ["Al", 0.7185, 0.9783, 0.7173], ["Al", 0.4576, 0.3779, 0.8059], ["O", 0.3216, 0.3703, 0.8257], ["O", 0.481, 0.5034, 0.9631], ["O", 0.2481, 0.9966, 0.8569], ["O", 0.3022, 0.7059, 0.7212], ["O", 0.2189, 0.8353, 0.6348], ["Si", 0.6073, 0.6949, 0.7795], ["Al", 0.0537, 0.263, 0.8838], ["O", 0.0188, 0.5058, 0.9584], ["Al", 0.1783, 0.5336, 0.7078], ["Si", 0.3401, 0.4934, 0.9477], ["O", 0.1942, 0.435, 0.8708], ["O", 0.174, 0.2063, 0.8859], ["O", 0.5241, 0.133, 0.6763], ["Al", 0.797, 0.9514, 0.8756], ["Al", 0.1935, 0.2597, 0.7129], ["O", 0.4642, 0.9744, 0.8236], ["O", 0.1859, 0.377, 0.9609], ["O", 0.5351, 0.5675, 0.8038], ["O", 0.3568, 0.5549, 0.687], ["O", 0.6813, 0.3027, 0.9631], ["O", 0.2217, 0.0074, 0.9176], ["O", 0.7594, 0.7971, 0.861], ["O", 0.8918, 0.7388, 0.7182], ["O", 0.1868, 0.7856, 0.8054], ["O", 0.7201, 0.8367, 0.6327], ["O", 0.0078, 0.0546, 0.6346], ["Al", 0.5783, 0.3286, 0.8616], ["O", 0.7762, 0.1937, 0.8201], ["Al", 0.8381, 0.0087, 0.6492], ["O", 0.484, 0.6524, 0.7534], ["O", 0.8008, 0.5244, 0.6822], ["O", 0.9956, 0.7491, 0.9232], ["Al", 0.5964, 0.1656, 0.8181], ["O", 0.7953, 0.1766, 0.7233], ["Al", 0.3436, 0.5126, 0.6516], ["O", 0.7024, 0.3298, 0.6325], ["Si", 0.7684, 0.6265, 0.7003], ["O", 0.6531, 0.8241, 0.9594], ["O", 0.124, 0.634, 0.6842], ["Si", 0.0903, 0.8977, 0.9383], ["Al", 0.5099, 0.3729, 0.7344], ["O", 0.8939, 0.1911, 0.964], ["O", 0.0776, 0.1542, 0.7375], ["O", 0.5366, 0.2921, 0.8226], ["O", 0.0988, 0.3478, 0.6971], ["O", 0.1377, 0.5996, 0.906], ["Al", 0.3709, 0.9953, 0.9366], ["O", 0.9119, 0.5924, 0.7674], ["O", 0.0017, 0.9263, 0.769], ["Al", 0.9129, 0.2658, 0.7948], ["Al", 0.6636, 0.6306, 0.8742], ["Al", 0.4551, 0.8319, 0.8029], ["O", 0.3539, 0.6464, 0.9589], ["O", 0.1221, 0.7923, 0.7427], ["Al", 0.1566, 0.618, 0.8155], ["O", 0.0294, 0.9703, 0.9586], ["O", 0.0915, 0.5758, 0.8494], ["Al", 0.0672, 0.6453, 0.933], ["Al", 0.843, 0.4458, 0.6564], ["O", 0.2987, 0.1133, 0.6343], ["Al", 0.6631, 0.1697, 0.6517], ["Al", 0.913, 0.238, 0.6962], ["Al", 0.3633, 0.0075, 0.6549], ["O", 0.7809, 0.6194, 0.9642], ["O", 0.4595, 0.3238, 0.7703], ["O", 0.6971, 0.4999, 0.8667], ["Al", 0.2443, 0.8859, 0.7692], ["O", 0.8351, 0.0497, 0.6843], ["Al", 0.2846, 0.948, 0.8255], ["O", 0.469, 0.9489, 0.9639], ["Al", 0.4665, 0.8157, 0.9433], ["Al", 0.918, 0.7515, 0.7559], ["Al", 0.4261, 0.1494, 0.7702], ["Al", 0.4613, 0.8064, 0.7395], ["Al", 0.194, 0.7786, 0.7111], ["O", 0.3027, 0.9274, 0.6893], ["O", 0.2081, 0.1699, 0.6844], ["O", 0.4804, 0.5556, 0.8644], ["O", 0.4154, 0.2763, 0.8777], ["Si", 0.967, 0.4871, 0.7631], ["O", 0.9618, 0.1481, 0.7855], ["O", 0.9962, 0.539, 0.6336], ["O", 0.5796, 0.7966, 0.7113], ["O", 0.7398, 0.6952, 0.7674], ["O", 0.6061, 0.8265, 0.7945], ["Si", 0.9644, 0.0464, 0.7603], ["O", 0.3444, 0.0393, 0.7414], ["O", 0.2368, 0.3418, 0.6347], ["Al", 0.3384, 0.3913, 0.8807], ["O", 0.8116, 0.9655, 0.7451], ["O", 0.3526, 0.4688, 0.9155], ["Si", 0.7027, 0.8189, 0.9264], ["O", 0.3997, 0.1592, 0.9606], ["O", 0.0516, 0.4936, 0.735], ["O", 0.5822, 0.1519, 0.7794], ["O", 0.186, 0.8417, 0.9584], ["O", 0.5746, 0.2549, 0.7281], ["O", 0.7822, 0.6297, 0.6299], ["O", 0.3868, 0.8436, 0.7698], ["O", 0.376, 0.8608, 0.9163], ["Al", 0.7487, 0.1437, 0.8571], ["O", 0.6173, 0.538, 0.7174], ["Si", 0.1912, 0.5853, 0.8752], ["Al", 0.6846, 0.1978, 0.7472], ["O", 0.8367, 0.3234, 0.7671], ["O", 0.5736, 0.3877, 0.9251], ["Al", 0.1615, 0.6655, 0.6486], ["O", 0.5561, 0.8004, 0.9133], ["O", 0.6412, 0.9694, 0.8699], ["O", 0.7111, 0.7018, 0.6773], ["O", 0.8343, 0.2936, 0.6705], ["O", 0.5189, 0.1315, 0.9189], ["O", 0.8319, 0.9477, 0.9121], ["Al", 0.4903, 0.6036, 0.716], ["Al", 0.455, 0.0688, 0.7115], ["Al", 0.0055, 0.3385, 0.9458], ["O", 0.2848, 0.6186, 0.6339], ["O", 0.7739, 0.1067, 0.6315], ["O", 0.6821, 0.6681, 0.9151], ["O", 0.0452, 0.4693, 0.793], ["O", 0.5165, 0.568, 0.6347], ["O", 0.6345, 0.2062, 0.8587], ["Al", 0.4044, 0.5519, 0.8306], ["O", 0.5578, 0.9969, 0.7276], ["O", 0.9018, 0.1347, 0.865], ["Al", 0.4764, 0.8552, 0.8868], ["Al", 0.2616, 0.1085, 0.8835], ["Al", 0.6421, 0.543, 0.9421], ["O", 0.3481, 0.7141, 0.8688], ["O", 0.3358, 0.6522, 0.8146], ["O", 0.2953, 0.0366, 0.7933]]}, "structure_after_r2scan": {"lattice_angstrom": [[9.567, 5.524, 0.0], [-9.567, 5.524, 0.0], [0.0, 0.0, 47.084]], "sites_fractional": [["Ga", 0.9935, 0.502, 0.5961], ["Ga", 0.1708, 0.8377, 0.597], ["Ga", 0.9973, 0.0052, 0.5963], ["Ga", 0.1697, 0.3356, 0.5963], ["Ga", 0.325, 0.6647, 0.5962], ["Ga", 0.3299, 0.1616, 0.5968], ["Ga", 0.4991, 0.5057, 0.5943], ["Ga", 0.6674, 0.837, 0.5939], ["Ga", 0.4995, 0.0035, 0.5953], ["Ga", 0.6667, 0.3346, 0.5959], ["Ga", 0.8296, 0.6657, 0.5942], ["Ga", 0.824, 0.1644, 0.5955], ["N", 0.1619, 0.6672, 0.5821], ["N", 0.3318, 0.0005, 0.5813], ["N", 0.1661, 0.1679, 0.5825], ["N", 0.3313, 0.5026, 0.5818], ["N", 0.496, 0.8316, 0.5837], ["N", 0.4964, 0.3344, 0.5843], ["N", 0.6645, 0.6697, 0.5805], ["N", 0.8327, 0.0022, 0.5812], ["N", 0.6636, 0.169, 0.5806], ["N", 0.8301, 0.5006, 0.5811], ["N", 0.0006, 0.8372, 0.5844], ["N", 0.9985, 0.3338, 0.5847], ["Ga", 0.166, 0.667, 0.5409], ["Ga", 0.333, 0.0, 0.5406], ["Ga", 0.1669, 0.1668, 0.541], ["Ga", 0.3329, 0.5005, 0.5405], ["Ga", 0.499, 0.833, 0.5411], ["Ga", 0.4995, 0.3329, 0.5414], ["Ga", 0.6665, 0.6671, 0.5398], ["Ga", 0.8338, 0.0006, 0.5402], ["Ga", 0.6662, 0.167, 0.5402], ["Ga", 0.8329, 0.4996, 0.5403], ["Ga", 0.0009, 0.8344, 0.5416], ["Ga", 0.9998, 0.3334, 0.5416], ["N", 0.0, 0.5, 0.5272], ["N", 0.1667, 0.8333, 0.5272], ["N", 0.0, 0.0, 0.5272], ["N", 0.1667, 0.3333, 0.5272], ["N", 0.3333, 0.6667, 0.5272], ["N", 0.3333, 0.1667, 0.5272], ["N", 0.5, 0.5, 0.5272], ["N", 0.6667, 0.8333, 0.5272], ["N", 0.5, 0.0, 0.5272], ["N", 0.6667, 0.3333, 0.5272], ["N", 0.8333, 0.6667, 0.5272], ["N", 0.8333, 0.1667, 0.5272], ["Ga", 0.0, 0.5, 0.4856], ["Ga", 0.1667, 0.8333, 0.4856], ["Ga", 0.0, 0.0, 0.4856], ["Ga", 0.1667, 0.3333, 0.4856], ["Ga", 0.3333, 0.6667, 0.4856], ["Ga", 0.3333, 0.1667, 0.4856], ["Ga", 0.5, 0.5, 0.4856], ["Ga", 0.6667, 0.8333, 0.4856], ["Ga", 0.5, 0.0, 0.4856], ["Ga", 0.6667, 0.3333, 0.4856], ["Ga", 0.8333, 0.6667, 0.4856], ["Ga", 0.8333, 0.1667, 0.4856], ["N", 0.1667, 0.6667, 0.472], ["N", 0.3333, 1.0, 0.472], ["N", 0.1667, 0.1667, 0.472], ["N", 0.3333, 0.5, 0.472], ["N", 0.5, 0.8333, 0.472], ["N", 0.5, 0.3333, 0.472], ["N", 0.6667, 0.6667, 0.472], ["N", 0.8333, 1.0, 0.472], ["N", 0.6667, 0.1667, 0.472], ["N", 0.8333, 0.5, 0.472], ["N", 0.0, 0.8333, 0.472], ["N", 1.0, 0.3333, 0.472], ["Ga", 0.1667, 0.6667, 0.4304], ["Ga", 0.3333, 1.0, 0.4304], ["Ga", 0.1667, 0.1667, 0.4304], ["Ga", 0.3333, 0.5, 0.4304], ["Ga", 0.5, 0.8333, 0.4304], ["Ga", 0.5, 0.3333, 0.4304], ["Ga", 0.6667, 0.6667, 0.4304], ["Ga", 0.8333, 1.0, 0.4304], ["Ga", 0.6667, 0.1667, 0.4304], ["Ga", 0.8333, 0.5, 0.4304], ["Ga", 0.0, 0.8333, 0.4304], ["Ga", 1.0, 0.3333, 0.4304], ["N", 0.0, 0.5, 0.4168], ["N", 0.1667, 0.8333, 0.4168], ["N", 0.0, 0.0, 0.4168], ["N", 0.1667, 0.3333, 0.4168], ["N", 0.3333, 0.6667, 0.4168], ["N", 0.3333, 0.1667, 0.4168], ["N", 0.5, 0.5, 0.4168], ["N", 0.6667, 0.8333, 0.4168], ["N", 0.5, 0.0, 0.4168], ["N", 0.6667, 0.3333, 0.4168], ["N", 0.8333, 0.6667, 0.4168], ["N", 0.8333, 0.1667, 0.4168], ["Ga", 0.0, 0.5, 0.3753], ["Ga", 0.1667, 0.8333, 0.3753], ["Ga", 0.0, 0.0, 0.3753], ["Ga", 0.1667, 0.3333, 0.3753], ["Ga", 0.3333, 0.6667, 0.3753], ["Ga", 0.3333, 0.1667, 0.3753], ["Ga", 0.5, 0.5, 0.3753], ["Ga", 0.6667, 0.8333, 0.3753], ["Ga", 0.5, 0.0, 0.3753], ["Ga", 0.6667, 0.3333, 0.3753], ["Ga", 0.8333, 0.6667, 0.3753], ["Ga", 0.8333, 0.1667, 0.3753], ["N", 0.1667, 0.6667, 0.3617], ["N", 0.3333, 1.0, 0.3617], ["N", 0.1667, 0.1667, 0.3617], ["N", 0.3333, 0.5, 0.3617], ["N", 0.5, 0.8333, 0.3617], ["N", 0.5, 0.3333, 0.3617], ["N", 0.6667, 0.6667, 0.3617], ["N", 0.8333, 1.0, 0.3617], ["N", 0.6667, 0.1667, 0.3617], ["N", 0.8333, 0.5, 0.3617], ["N", 0.0, 0.8333, 0.3617], ["N", 1.0, 0.3333, 0.3617], ["H", 0.3333, 1.0, 0.34], ["H", 0.1667, 0.1667, 0.34], ["H", 0.3333, 0.5, 0.34], ["H", 0.5, 0.8333, 0.34], ["H", 0.6667, 0.6667, 0.34], ["H", 0.6667, 0.1667, 0.34], ["H", 0.8333, 0.5, 0.34], ["H", 0.0, 0.8333, 0.34], ["H", 1.0, 0.3333, 0.34], ["Ga", 0.001, 0.501, 0.9996], ["Ga", 0.1694, 0.8346, 0.9997], ["Ga", 0.0022, 0.9958, 0.9971], ["Ga", 0.1642, 0.3323, 0.0005], ["Ga", 0.3363, 0.664, 0.0008], ["Ga", 0.3444, 0.1686, 0.9982], ["Ga", 0.502, 0.5016, 0.0023], ["Ga", 0.6708, 0.8333, 0.9993], ["Ga", 0.5004, 0.9972, 0.0011], ["Ga", 0.6734, 0.3311, 0.0008], ["Ga", 0.8281, 0.6599, 0.0005], ["Ga", 0.8376, 0.1672, 0.0], ["N", 0.1709, 0.6683, 0.0124], ["N", 0.3332, 0.9998, 0.0139], ["N", 0.1715, 0.166, 0.0108], ["N", 0.3326, 0.4976, 0.0144], ["N", 0.5027, 0.8296, 0.0137], ["N", 0.5053, 0.3353, 0.0135], ["N", 0.6659, 0.6683, 0.0147], ["N", 0.8383, 0.9973, 0.0127], ["N", 0.668, 0.1605, 0.0145], ["N", 0.8371, 0.498, 0.0145], ["N", 0.9997, 0.8285, 0.0129], ["N", 0.0045, 0.3387, 0.0148], ["Ga", 0.1668, 0.6668, 0.0546], ["Ga", 0.333, 0.0001, 0.055], ["Ga", 0.1672, 0.1661, 0.0538], ["Ga", 0.3328, 0.4996, 0.0555], ["Ga", 0.501, 0.8329, 0.055], ["Ga", 0.5006, 0.3331, 0.055], ["Ga", 0.6669, 0.6677, 0.0555], ["Ga", 0.8342, 0.9994, 0.0543], ["Ga", 0.6672, 0.1657, 0.0552], ["Ga", 0.834, 0.4997, 0.0552], ["Ga", 0.9997, 0.8328, 0.0544], ["Ga", 0.0005, 0.3345, 0.0553], ["N", 0.0, 0.5, 0.0688], ["N", 0.1667, 0.8333, 0.0688], ["N", 0.0, 0.0, 0.0688], ["N", 0.1667, 0.3333, 0.0688], ["N", 0.3333, 0.6667, 0.0688], ["N", 0.3333, 0.1667, 0.0688], ["N", 0.5, 0.5, 0.0688], ["N", 0.6667, 0.8333, 0.0688], ["N", 0.5, 0.0, 0.0688], ["N", 0.6667, 0.3333, 0.0688], ["N", 0.8333, 0.6667, 0.0688], ["N", 0.8333, 0.1667, 0.0688], ["Ga", 0.0, 0.5, 0.1103], ["Ga", 0.1667, 0.8333, 0.1103], ["Ga", 0.0, 0.0, 0.1103], ["Ga", 0.1667, 0.3333, 0.1103], ["Ga", 0.3333, 0.6667, 0.1103], ["Ga", 0.3333, 0.1667, 0.1103], ["Ga", 0.5, 0.5, 0.1103], ["Ga", 0.6667, 0.8333, 0.1103], ["Ga", 0.5, 0.0, 0.1103], ["Ga", 0.6667, 0.3333, 0.1103], ["Ga", 0.8333, 0.6667, 0.1103], ["Ga", 0.8333, 0.1667, 0.1103], ["N", 0.1667, 0.6667, 0.1239], ["N", 0.3333, 1.0, 0.1239], ["N", 0.1667, 0.1667, 0.1239], ["N", 0.3333, 0.5, 0.1239], ["N", 0.5, 0.8333, 0.1239], ["N", 0.5, 0.3333, 0.1239], ["N", 0.6667, 0.6667, 0.1239], ["N", 0.8333, 1.0, 0.1239], ["N", 0.6667, 0.1667, 0.1239], ["N", 0.8333, 0.5, 0.1239], ["N", 0.0, 0.8333, 0.1239], ["N", 1.0, 0.3333, 0.1239], ["Ga", 0.1667, 0.6667, 0.1655], ["Ga", 0.3333, 1.0, 0.1655], ["Ga", 0.1667, 0.1667, 0.1655], ["Ga", 0.3333, 0.5, 0.1655], ["Ga", 0.5, 0.8333, 0.1655], ["Ga", 0.5, 0.3333, 0.1655], ["Ga", 0.6667, 0.6667, 0.1655], ["Ga", 0.8333, 1.0, 0.1655], ["Ga", 0.6667, 0.1667, 0.1655], ["Ga", 0.8333, 0.5, 0.1655], ["Ga", 0.0, 0.8333, 0.1655], ["Ga", 1.0, 0.3333, 0.1655], ["N", 0.0, 0.5, 0.1791], ["N", 0.1667, 0.8333, 0.1791], ["N", 0.0, 0.0, 0.1791], ["N", 0.1667, 0.3333, 0.1791], ["N", 0.3333, 0.6667, 0.1791], ["N", 0.3333, 0.1667, 0.1791], ["N", 0.5, 0.5, 0.1791], ["N", 0.6667, 0.8333, 0.1791], ["N", 0.5, 0.0, 0.1791], ["N", 0.6667, 0.3333, 0.1791], ["N", 0.8333, 0.6667, 0.1791], ["N", 0.8333, 0.1667, 0.1791], ["Ga", 0.0, 0.5, 0.2206], ["Ga", 0.1667, 0.8333, 0.2206], ["Ga", 0.0, 0.0, 0.2206], ["Ga", 0.1667, 0.3333, 0.2206], ["Ga", 0.3333, 0.6667, 0.2206], ["Ga", 0.3333, 0.1667, 0.2206], ["Ga", 0.5, 0.5, 0.2206], ["Ga", 0.6667, 0.8333, 0.2206], ["Ga", 0.5, 0.0, 0.2206], ["Ga", 0.6667, 0.3333, 0.2206], ["Ga", 0.8333, 0.6667, 0.2206], ["Ga", 0.8333, 0.1667, 0.2206], ["N", 0.1667, 0.6667, 0.2342], ["N", 0.3333, 1.0, 0.2342], ["N", 0.1667, 0.1667, 0.2342], ["N", 0.3333, 0.5, 0.2342], ["N", 0.5, 0.8333, 0.2342], ["N", 0.5, 0.3333, 0.2342], ["N", 0.6667, 0.6667, 0.2342], ["N", 0.8333, 1.0, 0.2342], ["N", 0.6667, 0.1667, 0.2342], ["N", 0.8333, 0.5, 0.2342], ["N", 0.0, 0.8333, 0.2342], ["N", 1.0, 0.3333, 0.2342], ["H", 0.3333, 1.0, 0.2559], ["H", 0.1667, 0.1667, 0.2559], ["H", 0.3333, 0.5, 0.2559], ["H", 0.5, 0.8333, 0.2559], ["H", 0.6667, 0.6667, 0.2559], ["H", 0.6667, 0.1667, 0.2559], ["H", 0.8333, 0.5, 0.2559], ["H", 0.0, 0.8333, 0.2559], ["H", 1.0, 0.3333, 0.2559], ["Si", 0.5543, 0.2554, 0.9415], ["Al", 0.1706, 0.1679, 0.6501], ["O", 0.9725, 0.3137, 0.911], ["Si", 0.6698, 0.677, 0.6453], ["O", 0.323, 0.373, 0.7274], ["O", 0.4961, 0.0284, 0.633], ["Al", 0.68, 0.9858, 0.717], ["Al", 0.4372, 0.3798, 0.8085], ["O", 0.313, 0.3777, 0.8321], ["O", 0.4757, 0.5046, 0.9625], ["O", 0.2236, 0.9959, 0.8585], ["O", 0.2701, 0.7062, 0.7211], ["O", 0.2102, 0.8346, 0.6356], ["Si", 0.5819, 0.7006, 0.7801], ["Al", 0.0391, 0.2677, 0.8836], ["O", 0.0116, 0.5063, 0.9593], ["Al", 0.1307, 0.5386, 0.7112], ["Si", 0.335, 0.4947, 0.9466], ["O", 0.1788, 0.44, 0.8711], ["O", 0.1576, 0.2091, 0.8858], ["O", 0.5081, 0.131, 0.6775], ["Al", 0.7883, 0.9565, 0.8751], ["Al", 0.1632, 0.2694, 0.7122], ["O", 0.4341, 0.9709, 0.8248], ["O", 0.1821, 0.3796, 0.9608], ["O", 0.5059, 0.5662, 0.8032], ["O", 0.3697, 0.5537, 0.6859], ["O", 0.6794, 0.2969, 0.9637], ["O", 0.2142, 0.0119, 0.9188], ["O", 0.7565, 0.8032, 0.8611], ["O", 0.8625, 0.7306, 0.7182], ["O", 0.1585, 0.783, 0.8069], ["O", 0.7074, 0.8358, 0.634], ["O", 0.994, 0.0529, 0.6354], ["Al", 0.5639, 0.3296, 0.8628], ["O", 0.7493, 0.188, 0.8198], ["Al", 0.8239, 0.009, 0.6508], ["O", 0.466, 0.6631, 0.7527], ["O", 0.7699, 0.5093, 0.6836], ["O", 0.9857, 0.7496, 0.923], ["Al", 0.5689, 0.1612, 0.819], ["O", 0.7579, 0.1815, 0.7232], ["Al", 0.3355, 0.5111, 0.6517], ["O", 0.6937, 0.3285, 0.6339], ["Si", 0.738, 0.6122, 0.7015], ["O", 0.6501, 0.827, 0.9596], ["O", 0.0925, 0.6413, 0.6851], ["Si", 0.0814, 0.8966, 0.9385], ["Al", 0.4717, 0.3708, 0.737], ["O", 0.896, 0.1924, 0.9647], ["O", 0.9985, 0.1643, 0.7283], ["O", 0.5159, 0.292, 0.8243], ["O", 0.0847, 0.372, 0.697], ["O", 0.1337, 0.6033, 0.9081], ["Al", 0.367, 0.0023, 0.9359], ["O", 0.8825, 0.6049, 0.7707], ["O", 0.9763, 0.9487, 0.7622], ["Al", 0.8823, 0.27, 0.7944], ["Al", 0.6554, 0.6368, 0.8737], ["Al", 0.4212, 0.8276, 0.8039], ["O", 0.3488, 0.6472, 0.9589], ["O", 0.0921, 0.7933, 0.7438], ["Al", 0.1261, 0.6156, 0.8175], ["O", 0.0197, 0.9665, 0.9592], ["O", 0.0701, 0.581, 0.852], ["Al", 0.0576, 0.6474, 0.9342], ["Al", 0.8323, 0.4421, 0.6587], ["O", 0.2869, 0.1143, 0.6354], ["Al", 0.6539, 0.1694, 0.654], ["Al", 0.9002, 0.2319, 0.7013], ["Al", 0.3521, 0.0085, 0.6556], ["O", 0.7741, 0.6137, 0.9648], ["O", 0.4286, 0.3205, 0.7732], ["O", 0.6824, 0.5009, 0.8676], ["Al", 0.216, 0.8824, 0.7704], ["O", 0.8034, 0.0444, 0.6854], ["Al", 0.2552, 0.9455, 0.827], ["O", 0.4563, 0.9467, 0.964], ["Al", 0.4516, 0.8157, 0.9426], ["Al", 0.8939, 0.7631, 0.7555], ["Al", 0.3931, 0.1461, 0.7717], ["Al", 0.4311, 0.8078, 0.7396], ["Al", 0.1671, 0.7898, 0.7116], ["O", 0.2766, 0.9358, 0.6898], ["O", 0.1792, 0.1748, 0.6851], ["O", 0.4737, 0.5709, 0.8649], ["O", 0.4023, 0.278, 0.8795], ["Si", 0.9283, 0.4932, 0.766], ["O", 0.9445, 0.1671, 0.782], ["O", 0.9847, 0.5362, 0.6348], ["O", 0.5503, 0.8067, 0.71], ["O", 0.721, 0.7127, 0.769], ["O", 0.5732, 0.8227, 0.7975], ["Si", 0.9198, 0.0557, 0.7566], ["O", 0.3122, 0.0367, 0.7426], ["O", 0.226, 0.3412, 0.6348], ["Al", 0.3254, 0.3941, 0.878], ["O", 0.7573, 0.9685, 0.7474], ["O", 0.3436, 0.4688, 0.9144], ["Si", 0.6935, 0.8237, 0.9262], ["O", 0.3988, 0.1623, 0.9607], ["O", 0.0098, 0.4949, 0.7377], ["O", 0.549, 0.1471, 0.7804], ["O", 0.1715, 0.8341, 0.9586], ["O", 0.5383, 0.255, 0.7297], ["O", 0.7784, 0.6377, 0.6315], ["O", 0.3552, 0.8379, 0.7704], ["O", 0.3663, 0.8653, 0.9158], ["Al", 0.7299, 0.1427, 0.8569], ["O", 0.5888, 0.5337, 0.7198], ["Si", 0.1765, 0.5891, 0.8763], ["Al", 0.6509, 0.1999, 0.7482], ["O", 0.7985, 0.3289, 0.7687], ["O", 0.5771, 0.3915, 0.9257], ["Al", 0.1482, 0.665, 0.6499], ["O", 0.5449, 0.8023, 0.9135], ["O", 0.6283, 0.9686, 0.8697], ["O", 0.6802, 0.6879, 0.6785], ["O", 0.8244, 0.2906, 0.6725], ["O", 0.5189, 0.1341, 0.9192], ["O", 0.8207, 0.9546, 0.9118], ["Al", 0.4853, 0.624, 0.7149], ["Al", 0.4265, 0.0742, 0.7126], ["Al", 0.9998, 0.3404, 0.9459], ["O", 0.2728, 0.6174, 0.6351], ["O", 0.7645, 0.1077, 0.632], ["O", 0.6758, 0.674, 0.9152], ["O", 0.0077, 0.4691, 0.7951], ["O", 0.507, 0.566, 0.6334], ["O", 0.6147, 0.2032, 0.8596], ["Al", 0.3895, 0.5632, 0.832], ["O", 0.5215, 0.997, 0.7288], ["O", 0.8868, 0.1406, 0.8646], ["Al", 0.4648, 0.8556, 0.8864], ["Al", 0.2456, 0.1129, 0.8844], ["Al", 0.6393, 0.5481, 0.9415], ["O", 0.3332, 0.7162, 0.8687], ["O", 0.304, 0.6465, 0.8153], ["O", 0.2624, 0.0319, 0.7947]]}, "definitions": "The barrier for holes is the channel's valence edge less the insulator's, and that for electrons is the insulator's conduction edge less the channel's. By our own rule, the glass's valence edge passes over one filled level for every 20 anions, which in oxides usually puts it 0.2 to 0.7 eV under the highest, and with nitrogen can put it further. Its conduction edge passes over up to as many empty levels that are spread over fewer than ten atoms.", "notes_on_the_results": {"known_limit": "Against 12 measured cases on GaN and SiC, ten of this method's conduction edges were within about 0.8 eV, as often high as low. MgO's was about 3 eV too low, and that of an oxide of Al and Ti 1.5 eV too high. So a change in the barrier for electrons between insulators was no better than predicting none. "}, "run_times": ["r²SCAN and HSE06 on the channel's crystal (4 atoms): 11 s on 16 vCPUs (Intel Xeon).", "melt, quench and vibrations of the glass with PET-MAD, 6 runs (117 atoms): 1,820 to 1,961 s each on 4 vCPUs (AMD EPYC).", "r²SCAN relaxation of the glass in the DFT code, 6 runs (117 atoms): 81 to 266 s each on 16 vCPUs (AMD EPYC).", "levels of the glass in the DFT code, once with HSE06 and twice with dielectric-dependent PBE0, 6 runs (117 atoms): 115 to 319 s each on 16 vCPUs (AMD EPYC).", "melt and quench of the insulator on the channel with PET-MAD, 10 runs (307 atoms): 1,272 to 2,550 s each on 16 vCPUs (AMD EPYC).", "r²SCAN relaxation of the stack in the DFT code, 10 runs (397 atoms): 247 to 591 s each on 16 vCPUs (AMD EPYC, Intel Xeon)."]}